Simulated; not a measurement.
{"formula": "Ca2Mg3Cu2Ga", "space_group": "Cm", "property": "optical response and colour of a metal", "method": {"name": "r²SCAN", "program": "dft", "known_error": "In our tests on 21 metals, its reflectance near 633 nm missed the measured one by 4 percentage points in the median, but by 19 to 28 in copper, TiN and AuAl₂, and in an earlier test by 38 in VN."}, "notes": ["The spectrum is that of independent particles, without local fields or spin–orbit coupling. The free electrons' damping isn't calculated, but taken as 0.1 eV. The transitions between bands are smeared by 0.1 eV, and their lifetimes, which would smooth peaks and dips, are left out.", "A reflectance is a flat surface's at normal incidence, and the colour is that of its mirror reflection in daylight. They and ε are means over polarisations. The film is free-standing and has that mean ε, and the sunlight is AM1.5G. The sphere is far smaller than the wavelength, and a value for a range is a mean over photon energy.", "r²SCAN puts the filled d bands of Cu too high, so any transitions from them begin too low, in a true metal by some tenths of an eV.", "The lowest plasmon is taken as the first energy at which ε₁ rises through zero with an ε₂ under 2, or under 5 if that zero is sharp. The strongest peak of energy loss can lie far higher. Over 8 eV ε₁ often grazes zero, so the plasmon can be many eV wide, and another zero could have counted. Its energy hasn't been tested against measurement."], "values": {"unscreened_plasma_energy_of_free_electrons_eV": 4.03, "least_unscreened_plasma_energy_over_polarisations_eV": 3.45, "polarisation_of_plasmon_and_onset": "in the direction in which the crystal conducts best", "lowest_plasmon_eV": 11.28, "interband_onset_eV": null, "reflectance_percent": {"450 nm": 64, "550 nm": 67, "633 nm": 70, "650 nm": 70}, "permittivity_at_633_nm": {"ε1": -14, "ε2": 15}, "interband_ε2": {"0.5 eV": 90, "0.75 eV": 66, "1 eV": 49, "1.25 eV": 33, "1.5 eV": 26, "2 eV": 14, "3 eV": 7.2, "5 eV": 3.1}, "plasmonic_quality_−ε1/ε2_at_633_nm": 0.93, "colour_CIELAB": {"L*": 86, "a*": 1, "b*": 3, "C*": 3}, "sunlight_absorbed_by_an_opaque_piece_percent": 30, "daylight_through_a_10_nm_film_percent": 31, "width_of_hyperbolic_range_eV": 0.0, "absorption_of_a_small_sphere_in_water_um2_per_um3": {"400 to 700 nm": 21, "700 to 1350 nm": 4.0}, "mean_interband_ε2_from_800_to_2500_nm": 51}, "structure": {"cell": {"a": 14.249, "b": 4.47, "c": 5.558, "beta": 99.08}, "sites": [["Ca", "2a", 0, 0, 0], ["Ca", "2a", 0.1739, 0, 0.6004], ["Mg", "2a", 0.2913, 0, 0.145], ["Mg", "2a", 0.5014, 0, 0.4633], ["Mg", "2a", 0.8531, 0, 0.4761], ["Cu", "2a", 0.3684, 0, 0.7505], ["Cu", "2a", 0.7946, 0, 0.9013], ["Ga", "2a", 0.6607, 0, 0.1383]], "relaxed_in": "r²SCAN", "starting_structure": "a calculated one from the Open Quantum Materials Database"}, "ground_state": {"method": "r²SCAN", "program": "dft", "energy_above_hull_meV_per_atom": 85, "magnetic_order": "none"}, "notes_on_the_results": {"notes": ["The free electrons' plasma energy is 4.03 eV (4.7 along b, 3.8 at 41° from c and 3.4 at 32° from a). The plasmon is given for light polarised in the direction in which the crystal conducts best. With the transitions between bands, the lowest plasmon lies at 11.28 eV, where that polarisation's ε₁ rises through zero and ε₂, with the free electrons' part, is 0.35.", "For light polarised in the direction in which the crystal conducts best, the ε₂ of the transitions between bands is already over 1 at 0.3 eV, the lowest energy that is looked at, so no onset is given. A clear window, in which it stays under 1 just above the plasmon, is looked for only where the plasmon lies under 5 eV.", "At 633 nm, by axis, ε is −21 + 18i at 20° from a, −11 + 14i along b and −10 + 13i at 29° from c. Depending on the polarisation, the reflectance runs from 66 to 77%, a contrast of 11 points.", "The absorption of a small sphere of it in water has no strong, clear peak between 0.5 and 5 eV, but rises to 164 μm² per μm³ by 5 eV. The sphere's plasmon needs ε₁ near −3.5 and a small ε₂.", "From 0.3 eV, the lowest energy that is looked at, to 0.65 eV, ε₁ is negative for one polarisation and positive for another. But to count as hyperbolic it has to be larger in size than ε₂ in both, and no such range is 0.05 eV wide. Within that stretch it comes nearest at 0.42 eV, where ε is −75 + 96i along b and 29 + 122i at 37° from a."]}, "run_times": {"this_property": ["r²SCAN single point with independent-particle optics (8 atoms, 360 k-points, 180-point k-mesh for the optics, 112 bands, k·p interpolation between the k-points): 84 s on 4 vCPUs (AMD EPYC)."]}}